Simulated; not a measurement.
{"formula": "Cs2KNiF6", "space_group": "I4/mmm", "property": "orbital make-up of the electronic states", "method": {"name": "r²SCAN+U (U = 2.4 eV on Ni), with Löwdin's projections of the states", "program": "our DFT code", "known_error": "In our tests on eleven compounds of Cr to Ni, VASP's U, which acts on other orbitals than our DFT code's, gave the d states 1 to 9 points more of the valence edge, in one made the lowest empty state another band's, and moved the d states' centre up by up to 0.4 eV and the anion's p down by up to 0.6 in the five where those were compared, while another choice of orbitals often changes a share by 10 to 60% of itself."}, "notes": ["Our DFT code projects the states on free atoms' orbitals, made orthogonal by Löwdin's method, and our own script averages over energy, so counts and shares are approximate.", "A shell's centre is the mean energy of the middle 80% of its filled states, over all its element's atoms, and its marks are the means around their 10% and 90% points. Its count includes its share of the bonds, so a formally empty shell has one too.", "What a shell has below the lowest energy that is counted, as in the 2s bands of N, O and F, is left out, so its count can be short.", "Energies are from the valence-band top, and states are counted down to −12 eV, or −17 for Cs 5p and K 3p. A shell may have gaps between its marks, so its centre is a mean and needn't be a level. Weight in a distant band can pull a mark far out, and the centre too.", "The U lowers the filled states of the shell that it acts on and raises the empty ones, so these figures depend on its size.", "The shares of the highest filled and the lowest empty state are means over any states that are degenerate with them. Those within 0.3 eV can differ, since a flatter band nearby can outweigh that state.", "The rest of the states lies in shells that aren't named, such as most elements' outer s, or in no orbital, as between the atoms. Most metals' empty p shells aren't projected on, so their neighbours' counts and shares take in part of that weight.", "The empty d shell of Cs isn't projected on, so the other atoms' shares take in part of that weight.", "These states are calculated without spin–orbit coupling, which would split Cs 5p.", "The remaining notes are on the crystal's structure and ground state.", "In our tests on five chlorides and bromides, the gap in r²SCAN with a U was up to 1.5 eV too narrow. We have tested no fluoride, whose gap may be several eV too narrow.", "r²SCAN+U can choose the wrong magnetic order, or give one to a crystal that really has none.", "With a U, an order of the d orbitals can distort a crystal far more than it really does."], "caution": "The crystal's structure or ground state is in some doubt; see the notes after the results.", "structure": {"cell": {"a": 6.368, "c": 8.756}, "sites": [["Cs", "4d", 0, 0.5, 0.25], ["K", "2a", 0, 0, 0], ["Ni", "2b", 0, 0, 0.5], ["F", "4e", 0, 0, 0.2954], ["F", "8h", 0.2854, 0.2854, 0]], "relaxed_in": "r²SCAN+U (U = 2.4 eV on Ni)", "starting_structure": "a calculated one from the Materials Project"}, "values": {"filled_shells": {"Cs 5p": {"electrons_per_atom": 5.9, "centre_eV": -5.64, "lower_mark_eV": -6.0, "upper_mark_eV": -4.4}, "K 3p": {"electrons_per_atom": 6.0, "centre_eV": -10.95, "lower_mark_eV": -11.0, "upper_mark_eV": -10.9}, "Ni 3d": {"electrons_per_atom": 7.9, "centre_eV": -3.18, "lower_mark_eV": -5.1, "upper_mark_eV": -0.9}, "F 2p": {"electrons_per_atom": 5.7, "centre_eV": -2.34, "lower_mark_eV": -4.6, "upper_mark_eV": -1.2}}, "shares_within_0.3_eV_of_the_valence_band_top_percent": {"F 2p": 65, "Ni 3d": 33, "the rest": 2}, "shares_within_0.3_eV_of_the_conduction_band_bottom_percent": {"Ni 3d": 55, "F 2p": 42, "the rest": 3}, "shares_of_the_highest_filled_state_percent": {"F 2p": 66, "Ni 3d": 32, "the rest": 2}, "shares_of_the_lowest_empty_state_percent": {"Ni 3d": 56, "F 2p": 39, "the rest": 5}, "other_spins_edge_below_the_valence_band_top_eV": 0.81, "other_spins_edge_above_the_conduction_band_bottom_eV": 1.43, "top_and_bottom_have_opposite_spins": false}, "ground_state": {"method": "r²SCAN+U", "program": "our DFT code", "energy_above_hull_meV_per_atom": 0, "magnetic_order": "ferromagnetic", "kind_of_order_is_decided_in_this_method": false}, "notes_on_the_results": {"notes": ["The highest energy at which Cs 5p holds most of the states is −5.30 eV, with no empty range between that and the next filled states. The highest energy at which K 3p holds most of the states is −10.90 eV, and the next band begins 4.60 eV above that.", "The remaining notes are on the crystal's structure and ground state.", "The crystal's relaxation began in space group Fm-3m with 10 atoms in the primitive cell, and didn't keep that symmetry.", "The magnetic order is undecided, since the lowest states are too close to rank with confidence.", "The electrons with a U may settle in several states, and this is the lowest that a search found in this cell."]}, "run_times": {"this_property": ["Our DFT code, r²SCAN+U single point with density of states (10 atoms, 6×6×6 k-mesh, 12×12×12 k-mesh for the density of states, spin-polarised): 18 s on 16 vCPUs (AMD EPYC)."]}}